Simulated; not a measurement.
{"formula": "Sc4FeRh", "space_group": "C2/c", "property": "Bader charges", "method": {"name": "r²SCAN, with Bader's analysis of the density", "program": "our DFT code", "known_error": "In our tests on over 100 crystals, our DFT code's and VASP's mean charges of an element differed by 0.01 e in the median, and by about 0.3 e at most, in perchlorates, where our DFT code's match a calculation with all the electrons."}, "notes": ["A Bader charge is not an oxidation state: in a salt it's usually smaller, and in an alloy it also counts how the atoms share the space.", "Our own script averages the atoms' charges, and gives any maximum of the density on a bond between two like atoms of a non-metal or metalloid to those atoms.", "Electrons between the atoms, as in an electride, count as an atom's unless the density has a maximum there.", "The remaining notes are on the crystal's structure and ground state.", "r²SCAN puts the magnetic metals Cr, Fe and Co too low in energy beside many of their compounds, so one that has been made can seem unstable, most of all where that element is among its competing phases.", "r²SCAN can give a metal moments that are too large, or that the real one lacks, and can choose the wrong order."], "values": {"mean_charges_e": {"Sc": 1.28, "Fe": -2.19, "Rh": -2.93}, "mean_basin_volumes_Å3": {"Sc": 13.9, "Fe": 26.4, "Rh": 37.6}}, "structure": {"cell": {"a": 8.258, "b": 12.191, "c": 5.523, "beta": 120.57}, "sites": [["Sc", "8f", 0.128, 0.1773, 0.0978], ["Sc", "8f", 0.1973, 0.4364, 0.2797], ["Fe", "4e", 0, 1.0012, 0.25], ["Rh", "4e", 0, 0.64, 0.25]], "relaxed_in": "r²SCAN", "starting_structure": "a calculated one from the Alexandria database"}, "ground_state": {"method": "r²SCAN", "program": "our DFT code", "energy_above_hull_meV_per_atom": 107, "magnetic_order": "antiferromagnetic"}, "run_times": {"this_property": ["Our DFT code, r²SCAN single point with Bader charges, with its SCF unconverged (24 atoms, 192 k-points, spin-polarised): 13 min on 16 vCPUs (AMD EPYC).", "Our DFT code, r²SCAN single point with Bader charges (24 atoms, 192 k-points, spin-polarised): 27 min on 32 vCPUs (Intel Xeon).", "Together these used 18 vCPU-hours."]}}